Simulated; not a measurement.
{"formula": "K3VO3S", "space_group": "P2_1/m", "property": "point defect", "of": {"defect": "V vacancy"}, "method": {"name": "HSE06 supercell at one k-point, with the atoms held where r²SCAN left them after a search in PBEsol, and corrected for its size", "program": "VASP 6.6.1, with our DFT code for the band gap and the permittivities, and pydefect 0.10.1 for the correction"}, "notes": ["Charges from +1 to −5 were calculated, in a supercell of 64 atoms whose images lie 11.3 Å apart. There, at one mean-value k-point, away from Γ, VASP relaxed 50 defect structures with PBEsol, and then, with r²SCAN, the best at each charge that the defect held. A relaxation stops, often at its first step in the second functional, once it is predicted to gain under 4 meV more in the first or 8 meV in the second, and that gain is counted. One that runs out of steps may have up to 50 meV left. The size correction (after Kumagai and Oba) uses a static permittivity of 5.9 to 7.6 by axis.", "In such a compound of V, HSE06's gap may be too wide as well as too narrow, and the levels' depths err with it.", "The remaining notes are on the crystal's structure and ground state.", "In a chromate or an alkali metal's vanadate, the gap in r²SCAN can be too wide, as four were by 15 to 23% in our tests."], "caution": "Some of these results are doubtful; see the notes after them.", "values": {"host_band_gap_eV": 4.34, "stable_charges": [1, 0], "further_charges_may_be_stable": true, "transition_levels": [{"charges": "+1/0", "above_valence_band_eV": 3.34, "below_conduction_band_eV": 1.0}]}, "structure": {"cell": {"a": 6.595, "b": 5.872, "c": 8.77, "beta": 103.12}, "sites": [["K", "2e", 0.1865, 0.25, 0.0313], ["K", "2e", 0.2551, 0.25, 0.4996], ["K", "2e", 0.7194, 0.25, 0.223], ["V", "2e", 0.8019, 0.25, 0.709], ["O", "2e", 0.6891, 0.25, 0.5157], ["O", "4f", 0.0485, 0.5161, 0.2425], ["S", "2e", 0.5556, 0.25, 0.8475]], "relaxed_in": "r²SCAN", "starting_structure": "a calculated one from the Materials Project"}, "ground_state": {"method": "r²SCAN", "program": "our DFT code", "energy_above_hull_meV_per_atom": 0, "magnetic_order": "none"}, "notes_on_the_results": {"notes": ["VASP then ran HSE06 on two of the defect's structures and on the perfect cell, with the atoms held. Those are the states that were stable in r²SCAN or might become so, and the hybrid hasn't tested any other charge. The valence-band top is the perfect cell's highest level, moved by r²SCAN's step from its k-point to the true top, and the gap of 4.3 eV is HSE06's by our DFT code.", "As the Fermi level rises through the gap, the defect's charge goes from +1 to 0. (+1/0) lies 3.34 eV above the valence-band top and 1.00 eV below the conduction-band bottom. No negative state was found to be stable in the gap (but no starting structure put a second electron into the first one's distortion).", "Counting from the valence-band top, the study from r²SCAN's energies, in the same gap, has (+1/0) at 3.03 eV. That study's energy at a charge of 0 isn't plain r²SCAN's, whose self-interaction tends to spread a carrier. The trapped electron's energy is taken from its orbital, as calculated in the same structure without that carrier.", "At a charge of 0, with one unpaired electron and 91% of the atoms' spin on one V, one S atom nearby moves 2.0 Å, into the empty site, and then has 3 O at 1.53 Å. At a charge of +1, one S atom nearby moves 2.0 Å, into the empty site, and then has 3 O at 1.52 Å.", "With self-interaction taken out, the study in r²SCAN traps an electron 1.30 eV from the conduction-band bottom, at a charge of 0. Methods can differ by half an eV or more on such a carrier, even on one structure.", "At a charge of +1 at least one starting structure didn't settle, or rearranged the whole cell, and is left out. At a charge of −3 or above, the vacancy's holes can bond the anions around it in many ways. So further starting structures brought those anions together, or moved one towards the empty site. The most promising new structures, if any, were also relaxed in r²SCAN, and count where it finds them clearly lower. A still lower one isn't ruled out.", "At a charge of 0 and +1 it has in effect become S on V's site beside a vacancy of S. No barrier to that change was calculated, so a plain vacancy may persist, with other levels. Only the nearest neighbours are listed, so longer bonds may be left out."], "on_the_method": {"known_error": "This sort of defect wasn't checked systematically, but donors' levels deeper than 0.1 eV were 0.3 eV from measured ones on average, and anion vacancies' 0.5 eV."}}, "run_times": {"this_property": ["Our DFT code, r²SCAN single point (16 atoms, 36 k-points): 10 s on 4 vCPUs (Intel Xeon).", "Our DFT code, HSE06 single point with band energies (16 atoms, 18 k-points, bands at 3 k-points): 74 s on 16 vCPUs (AMD EPYC).", "Our DFT code, r²SCAN single point with band energies (16 atoms, 75 k-points, bands at 4 k-points): 15 s on 4 vCPUs (Intel Xeon).", "Our DFT code, r²SCAN DFPT Γ-point phonons, permittivity and Born charges with their ground state (16 atoms, 36 k-points, further k-points of its own for the field's response): 24 s on 16 vCPUs (AMD EPYC).", "pydefect, finite-size charge corrections, 59 runs: 2 to 3 s each on 4 vCPUs, summing to 2.3 min.", "Its runs, timed or not, include those on the perfect crystal, and the semilocal search for the defect's structures."]}}